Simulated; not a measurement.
{"formula": "Ca2Pd5Pt5", "space_group": "Pmmm", "property": "optical response and colour of a metal", "method": {"name": "r²SCAN", "program": "dft", "known_error": "In our tests on 21 metals, its reflectance near 633 nm missed the measured one by 4 percentage points in the median, but by 19 to 28 in copper, TiN and AuAl₂, and in an earlier test by 38 in VN."}, "notes": ["The spectrum is that of independent particles, without local fields or spin–orbit coupling. The free electrons' damping isn't calculated, but taken as 0.1 eV. The transitions between bands are smeared by 0.1 eV, and their lifetimes, which would smooth peaks and dips, are left out.", "A reflectance is a flat surface's at normal incidence, and the colour is that of its mirror reflection in daylight. They and ε are means over polarisations. The film is free-standing and has that mean ε, and the sunlight is AM1.5G. The sphere is far smaller than the wavelength, and a value for a range is a mean over photon energy.", "The lowest plasmon is taken as the first energy at which ε₁ rises through zero with an ε₂ under 2, or under 5 if that zero is sharp. The strongest peak of energy loss can lie far higher."], "structure": {"cell": {"a": 4.418, "b": 5.31, "c": 9.194}, "sites": [["Ca", "1a", 0, 0, 0], ["Ca", "1g", 0, 0.5, 0.5], ["Pd", "1d", 0.5, 0, 0.5], ["Pd", "2q", 0, 0, 0.3317], ["Pd", "2r", 0, 0.5, 0.1673], ["Pt", "1f", 0.5, 0.5, 0], ["Pt", "4v", 0.5, 0.2489, 0.2486]], "relaxed_in": "r²SCAN", "starting_structure": "a calculated one from the Alexandria database"}, "values": {"unscreened_plasma_energy_of_free_electrons_eV": 4.61, "least_unscreened_plasma_energy_over_polarisations_eV": 3.92, "polarisation_of_plasmon_and_onset": "along a", "lowest_plasmon_eV": 7.2, "interband_onset_eV": null, "reflectance_percent": {"450 nm": 62, "550 nm": 64, "633 nm": 66, "650 nm": 66}, "permittivity_at_633_nm": {"ε1": -12, "ε2": 21}, "interband_ε2": {"0.5 eV": 86, "0.75 eV": 37, "1 eV": 48, "1.25 eV": 36, "1.5 eV": 32, "2 eV": 20, "3 eV": 10, "5 eV": 4.8}, "plasmonic_quality_−ε1/ε2_at_633_nm": 0.55, "colour_CIELAB": {"L*": 84, "a*": 1, "b*": 2, "C*": 3}, "sunlight_absorbed_by_an_opaque_piece_percent": 31, "daylight_through_a_10_nm_film_percent": 23, "width_of_hyperbolic_range_eV": 0.0, "absorption_of_a_small_sphere_in_water_um2_per_um3": {"400 to 700 nm": 17, "700 to 1350 nm": 3.8}, "mean_interband_ε2_from_800_to_2500_nm": 43}, "ground_state": {"method": "r²SCAN", "program": "dft", "energy_above_hull_meV_per_atom": 30, "magnetic_order": "none"}, "notes_on_the_results": {"notes": ["The free electrons' plasma energy is 4.61 eV (5.1 along a, 4.7 along b and 3.9 along c). The plasmon is given for light polarised along a, where the crystal conducts best. With the transitions between bands, the lowest plasmon lies at 7.20 eV, where that polarisation's ε₁ rises through zero and ε₂, with the free electrons' part, is 2.0. By axis, the lowest plasmons are: 7.20 eV along a, none under 8 eV (a zero at 7.45 eV is too damped) along b and none under 8 eV (a zero at 7.42 eV is too damped) along c.", "For light polarised along a, the ε₂ of the transitions between bands is already over 1 at 0.3 eV, the lowest energy that is looked at, so no onset is given. A clear window, in which it stays under 1 just above the plasmon, is looked for only where the plasmon lies under 5 eV.", "At 633 nm, by axis, ε is −19 + 26i along a, −8.9 + 18i along b and −6.9 + 19i along c. Depending on the polarisation, it reflects 73% along a, 63% along b and 61% along c, a contrast of 12 points.", "The absorption of a small sphere of it in water has no strong, clear peak between 0.5 and 5 eV, but rises to 109 μm² per μm³ by 5 eV. The sphere's plasmon needs ε₁ near −3.5 and a small ε₂.", "From 7.20 eV to 7.45 eV, ε₁ is negative for one polarisation and positive for another. But to count as hyperbolic it has to be larger in size than ε₂ in both, and no such range is 0.05 eV wide. Within that stretch it comes nearest at 7.31 eV, where ε is 0.22 + 2.0i along a, −0.25 + 2.3i along b and −0.11 + 2.5i along c."]}, "run_times": {"this_property": ["r²SCAN single point with independent-particle optics (12 atoms, 280 k-points, 140-point k-mesh for the optics, 226 bands, k·p interpolation between the k-points): 5.2 min on 4 vCPUs (Intel Xeon)."]}}